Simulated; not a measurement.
{"formula": "TlP4N7", "space_group": "Pmn2_1", "property": "Bader charges", "method": {"name": "r²SCAN, with Bader's analysis of the density", "program": "our DFT code", "known_error": "In our tests on over 100 crystals, our DFT code's and VASP's mean charges of an element differed by 0.01 e in the median, and by about 0.3 e at most, in perchlorates, where our DFT code's match a calculation with all the electrons."}, "notes": ["Sites are numbered by element in the order of the structure's list, and are given only where an element's atoms differ by 0.05 e or more.", "A Bader charge is not an oxidation state: in a salt it's usually smaller, and in an alloy it also counts how the atoms share the space.", "Our own script averages the atoms' charges, and gives any maximum of the density on a bond between two like atoms of a non-metal or metalloid to those atoms.", "The values leave out spin–orbit coupling.", "The remaining notes are on the crystal's structure and ground state.", "The gap in r²SCAN is typically 20 to 30% too narrow, by our tests.", "With spin–orbit coupling a gap in r²SCAN is usually too narrow, so it needn't be nearer the real one than the gap without."], "caution": "The crystal's structure or ground state is in some doubt; see the notes after the results.", "values": {"mean_charges_e": {"Tl": 0.77, "P": 3.63, "N": -2.19}, "charges_of_unlike_sites_e": {"P1": 3.66, "P2": 3.6}, "mean_basin_volumes_Å3": {"Tl": 25.6, "P": 3.4, "N": 14.8}}, "structure": {"cell": {"a": 12.23, "b": 4.989, "c": 4.68}, "sites": [["Tl", "2a", 0, 0.2058, 0], ["P", "4b", 0.1191, 0.6738, 0.4984], ["P", "4b", 0.2474, 0.8217, 0.0249], ["N", "2a", 0, 0.7444, 0.6096], ["N", "4b", 0.1346, 0.7526, 0.17], ["N", "4b", 0.1514, 0.3702, 0.5687], ["N", "4b", 0.2136, 0.8795, 0.6729]], "relaxed_in": "r²SCAN", "starting_structure": "a calculated one from the Alexandria database"}, "ground_state": {"method": "r²SCAN", "program": "our DFT code", "energy_above_hull_meV_per_atom": 7, "magnetic_order": "none"}, "notes_on_the_results": {"notes": ["The remaining notes are on the crystal's structure and ground state.", "The crystal lies 7 meV per atom above another structure of this formula, one built by analogy with a form of KP₄N₇, in space group Pnma."]}, "run_times": {"this_property": ["Our DFT code, r²SCAN single point with Bader charges (24 atoms, 128 k-points): 92 s on 4 vCPUs (Intel Xeon)."]}}